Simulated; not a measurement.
{"formula": "Cr2Ti5O13", "space_group": "P-1", "property": "electric field gradients and quadrupole couplings", "method": {"name": "r²SCAN+U (U = 1 eV on Cr and 1.4 eV on Ti)", "program": "dft", "known_error": "In our tests on 74 crystals, none a known magnet or with a U, 83 quadrupole couplings lay typically 10% from the measured ones, but small ones can be far off, and in four salts with nearly degenerate d orbitals Fe's Mössbauer splittings were mostly 1.6 to 3 times too large."}, "notes": ["The gradients are for atoms at rest. Vzz is the tensor's principal value of largest size. A coupling is the size of eQVzz/h, for the isotope's tabulated quadrupole moment Q (Stone, IAEA, INDC(NDS)-0833, 2021). A site's number counts its element's sites in the structure's order.", "The gradients are those of the magnetic state, whose order, uneven filling of the orbitals or slight distortion can give a site a gradient or an asymmetry that the structure's symmetry forbids. Where it makes a site's atoms differ, the largest is given. An NQR line leaves out the hyperfine field of that order, which would split it.", "The remaining notes are on the crystal's structure and ground state.", "In our tests on oxides, the gap in r²SCAN with a U missed measured ones by 0.5 eV on average, and was about as often too wide as too narrow.", "r²SCAN+U can choose the wrong magnetic order, or give one to a crystal that really has none."], "caution": "Some of these results are doubtful; see the notes after them.", "values": {"sites": {"Cr1": {"Vzz_1e21_V_per_m2": -0.96, "asymmetry": 0.82, "isotope": "53Cr", "quadrupole_coupling_size_MHz": 3.48, "highest_NQR_line_MHz": 1.93}, "Cr2": {"Vzz_1e21_V_per_m2": 1.72, "asymmetry": 0.45, "isotope": "53Cr", "quadrupole_coupling_size_MHz": 6.25, "highest_NQR_line_MHz": 3.23}, "Ti1": {"Vzz_1e21_V_per_m2": -2.01, "asymmetry": 0.25, "Vzz_axis": "at 40° to its shortest bond (to O)", "isotope": "49Ti", "quadrupole_coupling_size_MHz": 12.0, "highest_NQR_line_MHz": 2.56}, "Ti2": {"Vzz_1e21_V_per_m2": -3.34, "asymmetry": 0.28, "Vzz_axis": "at 18° to its shortest bond (to O)", "isotope": "49Ti", "quadrupole_coupling_size_MHz": 20.0, "highest_NQR_line_MHz": 4.24}, "Ti3": {"Vzz_1e21_V_per_m2": -2.81, "asymmetry": 0.63, "Vzz_axis": "at 83° to its shortest bond (to O)", "isotope": "49Ti", "quadrupole_coupling_size_MHz": 16.8, "highest_NQR_line_MHz": 3.45}, "Ti4": {"Vzz_1e21_V_per_m2": 2.85, "asymmetry": 0.53, "Vzz_axis": "at 82° to its shortest bond (to O)", "isotope": "49Ti", "quadrupole_coupling_size_MHz": 17.0, "highest_NQR_line_MHz": 3.54}, "Ti5": {"Vzz_1e21_V_per_m2": -3.22, "asymmetry": 0.59, "Vzz_axis": "at 30° to its shortest bond (to O)", "isotope": "49Ti", "quadrupole_coupling_size_MHz": 19.2, "highest_NQR_line_MHz": 3.97}, "Ti6": {"Vzz_1e21_V_per_m2": -1.57, "asymmetry": 0.68, "Vzz_axis": "at 39° to its shortest bond (to O)", "isotope": "49Ti", "quadrupole_coupling_size_MHz": 9.38, "highest_NQR_line_MHz": 1.91}, "O1": {"Vzz_1e21_V_per_m2": -2.93, "asymmetry": 0.67, "isotope": "17O", "quadrupole_coupling_size_MHz": 1.81, "highest_NQR_line_MHz": 0.507}, "O2": {"Vzz_1e21_V_per_m2": 2.63, "asymmetry": 0.96, "isotope": "17O", "quadrupole_coupling_size_MHz": 1.63, "highest_NQR_line_MHz": 0.433}, "O3": {"Vzz_1e21_V_per_m2": -3.14, "asymmetry": 0.86, "isotope": "17O", "quadrupole_coupling_size_MHz": 1.94, "highest_NQR_line_MHz": 0.525}, "O4": {"Vzz_1e21_V_per_m2": -4.17, "asymmetry": 0.13, "isotope": "17O", "quadrupole_coupling_size_MHz": 2.58, "highest_NQR_line_MHz": 0.771}, "O5": {"Vzz_1e21_V_per_m2": -3.99, "asymmetry": 0.77, "isotope": "17O", "quadrupole_coupling_size_MHz": 2.47, "highest_NQR_line_MHz": 0.68}, "O6": {"Vzz_1e21_V_per_m2": 2.62, "asymmetry": 0.79, "isotope": "17O", "quadrupole_coupling_size_MHz": 1.62, "highest_NQR_line_MHz": 0.444}, "O7": {"Vzz_1e21_V_per_m2": -2.7, "asymmetry": 0.88, "isotope": "17O", "quadrupole_coupling_size_MHz": 1.67, "highest_NQR_line_MHz": 0.45}, "O8": {"Vzz_1e21_V_per_m2": -3.32, "asymmetry": 0.79, "isotope": "17O", "quadrupole_coupling_size_MHz": 2.05, "highest_NQR_line_MHz": 0.562}, "O9": {"Vzz_1e21_V_per_m2": -3.74, "asymmetry": 0.46, "isotope": "17O", "quadrupole_coupling_size_MHz": 2.32, "highest_NQR_line_MHz": 0.669}, "O10": {"Vzz_1e21_V_per_m2": -2.9, "asymmetry": 0.74, "isotope": "17O", "quadrupole_coupling_size_MHz": 1.79, "highest_NQR_line_MHz": 0.496}, "O11": {"Vzz_1e21_V_per_m2": -3.58, "asymmetry": 0.97, "isotope": "17O", "quadrupole_coupling_size_MHz": 2.22, "highest_NQR_line_MHz": 0.589}, "O12": {"Vzz_1e21_V_per_m2": -5.12, "asymmetry": 0.59, "isotope": "17O", "quadrupole_coupling_size_MHz": 3.17, "highest_NQR_line_MHz": 0.898}, "O13": {"Vzz_1e21_V_per_m2": 2.96, "asymmetry": 0.99, "isotope": "17O", "quadrupole_coupling_size_MHz": 1.83, "highest_NQR_line_MHz": 0.485}}}, "structure": {"cell": {"a": 5.464, "b": 7.159, "c": 11.238, "alpha": 96.2, "beta": 90.47, "gamma": 108.61}, "sites": [["Cr", "2i", 0.1856, 0.2055, 0.5483], ["Cr", "2i", 0.1966, 0.7038, 0.5459], ["Ti", "1a", 0, 0, 0], ["Ti", "1c", 0, 0.5, 0], ["Ti", "2i", 0.2165, 0.0039, 0.2956], ["Ti", "2i", 0.2308, 0.5131, 0.306], ["Ti", "2i", 0.3833, 0.74, 0.8457], ["Ti", "2i", 0.3902, 0.2389, 0.8497], ["O", "2i", 0.0297, 0.5741, 0.8351], ["O", "2i", 0.0536, 0.4323, 0.5948], ["O", "2i", 0.1122, 0.2657, 0.9499], ["O", "2i", 0.1259, 0.2614, 0.3757], ["O", "2i", 0.1486, 0.1332, 0.7106], ["O", "2i", 0.2028, 0.9491, 0.4687], ["O", "2i", 0.2447, 0.0961, 0.141], ["O", "2i", 0.2814, 0.9739, 0.9012], ["O", "2i", 0.3213, 0.7847, 0.2462], ["O", "2i", 0.3594, 0.6661, 0.0104], ["O", "2i", 0.4252, 0.8127, 0.6865], ["O", "2i", 0.4486, 0.6495, 0.4402], ["O", "2i", 0.4989, 0.5027, 0.7953]], "relaxed_in": "r²SCAN+U (U = 1 eV on Cr and 1.4 eV on Ti)", "starting_structure": "a calculated one from the Open Quantum Materials Database"}, "ground_state": {"method": "r²SCAN+U", "program": "dft", "energy_above_hull_meV_per_atom": 28, "magnetic_order": "antiferromagnetic"}, "notes_on_the_results": {"notes": ["Where the asymmetry is near 1, Vzz's sign and axis say little."]}, "run_times": {"this_property": ["r²SCAN+U single point with electric field gradients (80 atoms, 60 k-points, spin-polarised): 5.4 min on 16 vCPUs (AMD EPYC)."]}}